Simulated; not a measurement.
{"formula": "Li4MoO5", "space_group": "P-1", "property": "band gap under pressure", "method": {"name": "r²SCAN, from cells of slightly less and more volume with the shape and atoms relaxed, at 0 K", "program": "dft", "known_error": "In our tests of r²SCAN on nine mostly stiff crystals without moments, the gap's dE/d ln V was on average 1.0 eV from the measured one and its dE/dP 7 meV per GPa, though a soft crystal's error per GPa can be many times that."}, "notes": ["The remaining notes are on the crystal's structure and ground state.", "A real form can lie above another if it is made at high pressure or temperature. DFT can also misrank two forms, as r²SCAN puts rutile above anatase, and hcp Co above bcc.", "In a wide-gap oxide of Ti, V, Nb, Ta, Mo or W, the gap in r²SCAN is typically 0 to 15% below the measured edge of absorption, by our tests."], "caution": "Some of these results are doubtful; see the notes after them.", "structure": {"cell": {"a": 5.045, "b": 5.111, "c": 7.652, "alpha": 107.93, "beta": 102.26, "gamma": 101.52}, "sites": [["Li", "1a", 0, 0, 0], ["Li", "1f", 0.5, 0, 0.5], ["Li", "2i", 0.0784, 0.1872, 0.703], ["Li", "2i", 0.1878, 0.3844, 0.3886], ["Li", "2i", 0.2809, 0.6046, 0.0986], ["Mo", "2i", 0.3979, 0.7678, 0.7824], ["O", "2i", 0.0755, 0.6069, 0.8447], ["O", "2i", 0.1696, 0.8125, 0.5753], ["O", "2i", 0.2759, 0.0129, 0.2479], ["O", "2i", 0.3688, 0.1782, 0.9595], ["O", "2i", 0.4504, 0.4259, 0.6614]], "relaxed_in": "r²SCAN", "starting_structure": "a measured one from the Crystallography Open Database"}, "values": {"gap_slope_with_pressure_meV_per_GPa": -7.8, "gap_slope_with_log_volume_eV": 0.65, "least_direct_gap_slope_with_log_volume_eV": 0.29, "hydrostatic_bulk_modulus_GPa": 83.7}, "ground_state": {"method": "r²SCAN", "program": "dft", "energy_above_hull_meV_per_atom": 11, "band_gap_eV": 3.14, "magnetic_order": "none"}, "notes_on_the_results": {"notes": ["With 2% less and more volume (steps of 0.02 in ln V), and the shape and atoms relaxed, the pressure changes by +1.80 and −1.55 GPa, which is a bulk modulus of 83.7 GPa. Each 1% of volume changes a by 0.28%, b by 0.51% and c by 0.19%, and the angles too.", "The r²SCAN gap changes by −12 meV when squeezed and by +14 meV when stretched, so dE/d ln V is 0.65 eV and dE/dP is −7.8 meV per GPa.", "The least direct gap changes by −4 meV when squeezed and by +7 meV when stretched, so its dE/d ln V is 0.29 eV and its dE/dP is −3.5 meV per GPa.", "A slope of under 1 eV in the volume is within the method's error, so even its sign is unsure.", "The remaining notes are on the crystal's structure and ground state.", "The crystal lies 11 meV per atom above another structure of this formula, one from OQMD in space group C2/c."]}, "run_times": {"this_property": ["r²SCAN relaxation in a fixed cell, 9 runs (20 atoms, 216 k-points): from 17 s (4 steps) to 36 s (6 steps) on 16 vCPUs (AMD EPYC), summing to 4.2 min.", "r²SCAN single point with band energies, 3 runs (20 atoms, bands at 94 k-points): from 6 s to 10 s (both of those: 60 k-points) on 16 vCPUs (AMD EPYC), summing to 24 s.", "Together these used 73 vCPU-minutes."]}}